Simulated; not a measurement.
{"formula": "CaAgScF6", "space_group": "P4_2nm", "property": "orbital make-up of the electronic states", "method": {"name": "r²SCAN, with Löwdin's projections of the states", "program": "our DFT code", "known_error": "In our tests on 61 crystals, our DFT code and VASP agreed within 0.05 eV on a centre and 1 point on a share nine times in ten, but another choice of orbitals often changes a share by 10 to 60% of itself, and typically moves a centre by 0.1 eV, or by 0.3 for an early metal's d and 0.7 for a metal's p."}, "notes": ["Our DFT code projects the states on free atoms' orbitals, made orthogonal by Löwdin's method, and our own script averages over energy, so counts and shares are approximate.", "A shell's centre is the mean energy of the middle 80% of its filled states, over all its element's atoms, and its marks are the means around their 10% and 90% points. Its count includes its share of the bonds, so a formally empty shell has one too.", "What a shell has below the lowest energy that is counted, as in the 2s bands of N, O and F, is left out, so its count can be short.", "Energies are from the valence-band top, and states are counted down to −12 eV. A shell may have gaps between its marks, so its centre is a mean and needn't be a level. Weight in a distant band can pull a mark far out, and the centre too.", "The shares of the highest filled and the lowest empty state are means over any states that are degenerate with them. Those within 0.3 eV can differ, since a flatter band nearby can outweigh that state.", "The empty d shell of Ca is projected on for the shares, and not for the counts.", "The d shells of Ca and Sc are wide enough to take in part of the neighbours' states, so their weight in the filled states can be too high.", "The remaining notes are on the crystal's structure and ground state.", "r²SCAN puts Cu's and Ag's filled d levels too high, so such a compound's gap is typically 1 to 2 eV too narrow, and can close."], "caution": "Some of these results are doubtful; see the notes after them.", "values": {"filled_shells": {"Ag 4d": {"electrons_per_atom": 10.0, "centre_eV": -0.7, "lower_mark_eV": -2.3, "upper_mark_eV": -0.1}, "Sc 3d": {"electrons_per_atom": 1.0, "centre_eV": -4.66, "lower_mark_eV": -5.1, "upper_mark_eV": -3.7}, "F 2p": {"electrons_per_atom": 5.7, "centre_eV": -3.98, "lower_mark_eV": -4.9, "upper_mark_eV": -3.1}}, "shares_within_0.3_eV_of_the_valence_band_top_percent": {"Ag 4d": 83, "F 2p": 15, "Sc 3d": 1, "the rest": 1}, "shares_within_0.3_eV_of_the_conduction_band_bottom_percent": {"F 2p": 4, "Sc 3d": 1, "the rest": 95}, "shares_of_the_highest_filled_state_percent": {"Ag 4d": 80, "F 2p": 18, "Sc 3d": 1, "the rest": 1}, "shares_of_the_lowest_empty_state_percent": {"F 2p": 3, "the rest": 97}}, "structure": {"cell": {"a": 5.17, "c": 10.36}, "sites": [["Ag", "2a", 0, 0, 0], ["Ca", "2a", 0, 0, 0.3291], ["Sc", "2a", 0, 0, 0.6652], ["F", "4c", 0.1759, 0.1759, 0.5127], ["F", "4c", 0.196, 0.196, 0.8029], ["F", "4c", 0.2245, 0.2245, 0.1786]], "relaxed_in": "r²SCAN", "starting_structure": "a calculated one from the Alexandria database"}, "ground_state": {"method": "r²SCAN", "program": "our DFT code", "energy_above_hull_meV_per_atom": 41, "magnetic_order": "none"}, "notes_on_the_results": {"notes": ["The rest of the states lies in shells that aren't named, such as most elements' outer s, or in no orbital, as between the atoms. At the conduction-band bottom it is so large that the named shells are a poor description. Most metals' empty p shells aren't projected on, so their neighbours' counts and shares take in part of that weight."]}, "run_times": {"this_property": ["Our DFT code, r²SCAN single point with density of states, 2 runs (18 atoms, 75 k-points, 726-point k-mesh for the density of states): 26 to 32 s each on 16 vCPUs (AMD EPYC).", "Of these, the runs added for the analysis of the shells (methods run: r²SCAN) used 6.9 vCPU-minutes.", "Of these, the runs added for the analysis of the band edges (methods run: r²SCAN) used 8.5 vCPU-minutes.", "A calculation may also rest on runs that weren't added for it."]}}